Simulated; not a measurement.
{"formula": "Mg6Ag5Ga", "space_group": "Cmmm", "property": "electric field gradients and quadrupole couplings", "method": {"name": "r²SCAN", "program": "dft", "known_error": "In our tests on 74 crystals, 83 quadrupole couplings of various elements lay typically 10% from the measured ones, and within 25% four times in five, though small ones can be far off."}, "caution": "Some of these results are doubtful; see the notes after them.", "values": {"sites": null}, "structure": {"cell": {"a": 4.667, "b": 14.031, "c": 6.629}, "sites": [["Mg", "4k", 0, 0, 0.2502], ["Mg", "8n", 0, 0.3327, 0.2485], ["Ag", "2b", 0.5, 0, 0], ["Ag", "4i", 0, 0.1648, 0], ["Ag", "4j", 0, 0.1686, 0.5], ["Ga", "2c", 0.5, 0, 0.5]], "relaxed_in": "r²SCAN", "starting_structure": "a calculated one from the Alexandria database"}, "ground_state": {"method": "r²SCAN", "program": "dft", "energy_above_hull_meV_per_atom": 7, "magnetic_order": "none"}, "notes_on_the_results": {"notes": ["The gradients are for atoms at rest. Vzz is the tensor's principal value of largest size, in 10²¹ V/m², and η its asymmetry. C_Q is the size of eQVzz/h, for ⁶⁹Ga, which has spin 3/2 and Q = +171 mb (Stone, IAEA, INDC(NDS)-0833, 2021). A site's number counts its element's sites in the structure's order. None is given as a value, since a gradient at Ga didn't settle.", "The gradient at Ga didn't settle, since its Vzz of about +0.38 changes by 0.12 on a coarser mesh of k-points.", "Vzz at other sites: Mg1 −0.25, Mg2 +0.26, Ag1 +1.27, Ag2 −0.68, Ag3 −1.09.", "At another element's site that isn't called unsure, a coarser mesh of k-points may change the gradient by up to a quarter, or by 0.04 × 10²¹ V/m² where it is small."]}, "run_times": {"this_property": ["r²SCAN single point with electric field gradients, 2 runs (12 atoms): 11 s (432 k-points) and 15 s (900 k-points) on 16 vCPUs (AMD EPYC)."]}}